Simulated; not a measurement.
{"step": "NiI2* → NiI* + I*", "face": "δ-Ni₂Si(100)", "about": "Part of a network of reactions for the thermal atomic layer deposition of Ni2Si on itself. The slab was cut from the crystal at rev-vdW-DF2's lattice (a = 5.016, b = 3.715, c = 7.040 Å), and is 6.9 Å thick, with its lowest 44% of atoms held and Ni outermost. In rev-vdW-DF2 it had the lowest surface energy, by only 1 to 3%, of 57 endings of 9 low-index faces that aren't polar, each in its smallest cell, at chemical potentials midway between those of the film's equilibria with its two neighbouring solids. In rev-vdW-DF2's tests of this slab with Cl, CO and an adatom, a finer k-mesh than the energies' moved an energy of adsorption by up to 0.007 eV (0.5%), a wider cell (where the site was the same) by 0.009 eV (0.7%), and more held layers by 0.07 eV (5.0%), where the percentages are of those energies' mean size. The film is taken to be this form of the crystal, though it may grow in another, or be amorphous.", "method": "Plane-wave PAW DFT in our DFT code. rev-vdW-DF2 made the structures and vibrations, from starts that learned potentials proposed, and r²SCAN+rVV10, optB88-vdW and RPBE are single points on those structures. optB88-vdW is close kin to rev-vdW-DF2, so their agreement shows little, and RPBE has no dispersion, so it binds large fragments too weakly. A star marks what is adsorbed. Each fragment is alone in its cell on a clean face, where a film that grows is crowded and rough. Energies are electronic, with no zero-point energy unless they say so. The slab is Ni48Si24, with its lowest 32 atoms held, in a cell of 1.05 nm² by 22.5 Å, with a dipole correction. Its k-mesh is 2×2 shifted for structures and 3×3 for energies, which are extrapolated from a Gaussian smearing of 0.2 eV. Each energy had a search for lower electronic states. rev-vdW-DF2's also tested for a magnet, and the other methods have spin only where it found one. Wavenumbers are with the slab held still, so by the reduced mass the stretch of a bond to one of its atoms is too low, by up to about half where that atom is much the lighter. Reactants and products are each at their lowest found, and apart, from runs that aren't among those timed here. Atoms count as bonded within 1.22 times the sum of their covalent radii plus 0.1 Å, and hollows of different stacking aren't told apart.", "search": "The learned potential PET-MAD began 18 scans and 40 guesses with the bonds half made, and refined the lowest, which it also tried at 24 other places. Another learned potential climbed from 32 copies of the lowest tops. DFT tried 2 of the lowest paths, and a lower one may exist. Moves between sites and conformers are taken to be faster than the step. One calculator jumped between all these structures, which is the likely cause of any warning on its trajectory's energy.", "known_errors": ["Against 15 barriers of small molecules on Ru, Rh, Ir and NiAl, derived from measurements (three are those of functionals that match molecular beams, one of them RPBE), the mean absolute error was 0.41 eV (46% of the mean size) in rev-vdW-DF2, 0.50 (55%) in r²SCAN+rVV10, 0.35 (39%) in optB88-vdW and 0.16 (18%) in RPBE. On average rev-vdW-DF2 put the 7 from the gas 0.56 eV (77%) too low, the 5 splittings on the surface 0.29 eV (31%) too low and the 3 recombinations 0.28 eV (22%) too high. In rev-vdW-DF2, 29 differences between them of over 0.2 eV (0.87 on average) were 58% off, and 86% had the right sign. So rev-vdW-DF2 missed our pass mark (0.2 eV and 25%, with differences under 50% off and 85% right in sign). RPBE met it. Trends between faces are barely tested. No measured case had a halogen, a precursor or a large ligand, or was on Mo or a silicide.", "In all 26 whole reactions that were checked against tabulated enthalpies (of metal halides, carbonyls and RuO₄), all four methods put the way from the gaseous precursor to the film too far uphill, by a mean 1.6 to 1.9 eV a molecule (47% to 57% of the mean size). Their spread doesn't show this error, and how it's shared among the steps is unknown.", "A random 162 steps were searched again on PET-MAD alone, about three times as hard and from another seed. In rev-vdW-DF2 its top was over 0.1 eV lower (about 14% of a typical barrier) in 24, and that much higher in 11. Only 10 of the lower ones were converged saddles that lead to the products, and those were at most 0.5 eV lower.", "As a test of the program alone, VASP made r²SCAN+rVV10 single points on the same structures for 1099 steps of smaller fragments without spin. Its barriers differed from our DFT code's by a mean 0.004 eV (0.6% of their mean size), and by at most 0.03."], "outcome": "On the lowest proposed path DFT found no saddle, and its start relaxed straight to the products. The top is no stationary point: DFT relaxed it with its reacting coordinates held where PET-MAD's path was highest, and with springs on any other bond within the adsorbate that was about to part.", "top_above_the_reactants_eV": {"rev-vdW-DF2": -0.1, "r²SCAN+rVV10": -0.15, "optB88-vdW": -0.09, "RPBE": -0.05, "range": "0.10 eV, of values near zero (0.06 eV without RPBE)"}, "reaction_energy_eV": {"rev-vdW-DF2": -0.3, "r²SCAN+rVV10": -0.35, "optB88-vdW": -0.32, "RPBE": -0.3, "range": "0.05 eV, 16% of their mean size (0.05 eV without RPBE)", "signs": "agree"}, "rates": {"about": "By transition-state theory, at kT/h over the highest in free energy of the top and the two sides, with no tunnelling, diffusion or count of equivalent paths. Where two fragments meet, a constant is per site, and is to be multiplied by both coverages. The adsorbate's atoms vibrate harmonically on a rigid slab, with imaginary modes and those under 50 cm⁻¹ raised to that, which understates the entropy of what is loosely bound.", "°C": [200, 300, 400], "forward": {"rev-vdW-DF2_zero_point_change_to_the_top_eV": -0.01, "rev-vdW-DF2_prefactor_over_the_top_at_300_°C_per_s": "1.7e+12", "log10_rate_constant_per_s": {"rev-vdW-DF2": [13.0, 13.1, 13.0], "r²SCAN+rVV10": [13.0, 13.1, 13.1], "optB88-vdW": [13.0, 13.1, 13.0], "RPBE": [12.8, 12.7, 12.7], "range": [0.2, 0.4, 0.4], "range_without_RPBE": [0.0, 0.0, 0.1]}}, "backward": {"rev-vdW-DF2_zero_point_change_to_the_top_eV": -0.01, "rev-vdW-DF2_prefactor_over_the_top_at_300_°C_per_s": "1.8e+12", "log10_rate_constant_per_s": {"rev-vdW-DF2": [9.8, 10.5, 10.8], "r²SCAN+rVV10": [9.3, 10.1, 10.6], "optB88-vdW": [9.6, 10.3, 10.6], "RPBE": [9.6, 10.1, 10.4], "range": [0.5, 0.4, 0.4], "range_without_RPBE": [0.5, 0.4, 0.2]}}}, "in_rev-vdW-DF2": {"apart": {"NiI2*": "Ni to 4 Ni and 2 Si; I to 2 Ni; I to 2 Ni and 1 Si", "NiI*": "Ni to 2 Ni and 2 Si; I to 2 Ni", "I*": "I to 2 Ni"}, "along_the_path": {"top": {"eV_against_the_top_on_the_structures_mesh": 0.0, "parting_Ni1–I3_Å": 2.69, "bonded": "Ni to 3 Ni and 2 Si; I to 2 Ni (×2)"}, "after": {"eV_against_the_top_on_the_structures_mesh": -0.03, "parting_Ni1–I3_Å": 3.55, "bonded": "Ni to 3 Ni and 2 Si; I to 2 Ni (×2)"}}, "at_the_top": {"bonds_to_the_slab_Å": {"Ni1–Si(s)": [2.29, 2.32], "Ni1–Ni(s)": [2.53, 2.6, 2.69], "I2–Ni(s)": [2.64, 2.65], "I3–Ni(s)": [2.55, 3.02]}, "own_bonds_Å": {"Ni1–I2": 2.62, "Ni1–I3": 2.69}, "bader_charge_e": -0.43, "bader_charges_e": {"Ni1": 0.01, "I2": -0.2, "I3": -0.24}, "work_function_eV": {"clean": 4.95, "with_it": 4.88}, "d_band_centre_of_the_bonded_atoms_when_clean_eV": -1.54, "largest_move_of_a_slab_atom_Å": 0.31, "wavenumbers_cm-1": "30 39 66 70 96 114 146 167 195", "structure_Å": "Ni1 0.00 0.00 0.51; I2 1.45 1.61 1.98; I3 -0.63 -2.16 1.98; Ni(s) -0.53 -0.54 -1.90; Ni(s) 1.15 1.29 -1.45; Si(s) 1.72 -0.89 -0.71; Si(s) -1.05 1.71 -0.66; Ni(s) 0.12 -2.52 -0.43; Ni(s) 3.09 0.83 0.07; Ni(s) 0.60 3.21 0.06; Ni(s) -1.64 -4.29 0.09"}}, "notes": ["In rev-vdW-DF2, r²SCAN+rVV10, optB88-vdW, RPBE the top lies below the reactants or the products, so the barrier is only the rise to the higher of those."], "run_times": ["a search for a fragment's poses with the learned potential PET-MAD (75 atoms): 549 s on 16 vCPUs (Intel Xeon).", "a search for a step's saddles with the learned potential PET-MAD (75 atoms): 838 s on 16 vCPUs (AMD EPYC).", "rev-vdW-DF2 search for a saddle and its ends in our DFT code, with the learned potential PET-MAD choosing the steps, 2 runs (75 atoms): 636 to 637 s each on 16 vCPUs (Intel Xeon).", "rev-vdW-DF2 relaxation of a slab in our DFT code (72 atoms): 23 s on 16 vCPUs (AMD EPYC).", "rev-vdW-DF2 single point on a slab in our DFT code, with a search for lower electronic states, 3 runs (72 to 75 atoms): 21 to 279 s each on 16 vCPUs (AMD EPYC).", "r²SCAN+rVV10 single point on a slab in our DFT code, with a search for lower electronic states, 2 runs (72 to 75 atoms): 89 to 133 s each on 16 vCPUs (AMD EPYC).", "optB88-vdW single point on a slab in our DFT code, with a search for lower electronic states, 2 runs (72 to 75 atoms): 32 to 202 s each on 16 vCPUs (AMD EPYC, Intel Xeon).", "RPBE single point on a slab in our DFT code, with a search for lower electronic states, 2 runs (72 to 75 atoms): 26 to 175 s each on 16 vCPUs (AMD EPYC, Intel Xeon).", "searches for saddles and their ends with a learned potential, and not DFT (75 atoms): 16 s on one shared H100.", "rev-vdW-DF2 force constants of an adsorbate by finite differences in our DFT code (75 atoms): 207 s on 16 vCPUs (AMD EPYC)."]}